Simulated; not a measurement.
{"formula": "NH4AsO2", "space_group": "P2_1/c", "property": "spin–orbit splittings at the band edges", "method": {"name": "r²SCAN with spin–orbit coupling", "program": "dft", "known_error": "In our tests on 11 semiconductors with no atom heavier than tellurium, r²SCAN's split-off energies were typically 5% under the measured ones (in Carrier and Wei, arXiv:cond-mat/0403409), while its gaps are usually too narrow, and its spin splittings have had only one test against measurement (Sakano et al., arXiv:1205.3005)."}, "notes": ["The bands, and so the gap, were made self-consistent with spin–orbit coupling, with no atom moved.", "The crystal has an inversion, which with time reversal keeps every level twofold, so no band's spins are split.", "Coordinates of k are in the reciprocal axes of the conventional cell.", "The remaining notes are on the crystal's structure and ground state.", "The gap in r²SCAN+rVV10 is typically 20 to 30% too narrow, by our tests."], "values": {"r²SCAN_gap_without_the_coupling_eV": 4.08, "r²SCAN_gap_with_the_coupling_eV": 4.08, "valence_top_at": "near k = (0.25, 0, 0.08)", "conduction_bottom_at": "near k = (0.5, 0.38, 0)", "valence_spin_splitting_meV": 0, "valence_spin_splitting_coefficient_α_eV_Å": 0, "conduction_spin_splitting_meV": 0, "conduction_spin_splitting_coefficient_α_eV_Å": 0}, "structure": {"cell": {"a": 5.129, "b": 4.746, "c": 12.138, "beta": 87.51}, "sites": [["N", "4e", 0.2475, 0.2456, 0.4955], ["H", "4e", 0.0922, 0.251, 0.9433], ["H", "4e", 0.2395, 0.063, 0.5438], ["H", "4e", 0.2382, 0.0772, 0.0471], ["H", "4e", 0.422, 0.2502, 0.9493], ["As", "4e", 0.2835, 0.7236, 0.2491], ["O", "4e", 0.2346, 0.7428, 0.6099], ["O", "4e", 0.3823, 0.144, 0.7497]], "relaxed_in": "r²SCAN+rVV10", "starting_structure": "a measured one from the Crystallography Open Database"}, "ground_state": {"method": "r²SCAN+rVV10", "program": "dft", "energy_above_hull_meV_per_atom": 0, "magnetic_order": "none"}, "notes_on_the_results": {"notes": ["Without the coupling, neither edge is a threefold level that lies clear of the other bands, so no split-off energy is given.", "The remaining notes are on the crystal's structure and ground state.", "Its volume ends 6% smaller than in the measured structure from which it began. The calculation leaves out thermal and zero-point expansion."]}, "run_times": {"this_property": ["r²SCAN single point (32 atoms, 32 k-points): 10 s on 4 vCPUs (AMD EPYC).", "r²SCAN single point (32 atoms, 128 k-points): 13 s on 16 vCPUs (AMD EPYC).", "r²SCAN single point with band energies, 2 runs (32 atoms, 32 k-points): 7 s (bands at 27 k-points) and 9 s (bands at 84 k-points) on 16 vCPUs (AMD EPYC).", "r²SCAN+SOC single point with band energies (32 atoms, 32 k-points, with a search for the band edges over many further k-points): 15 s on 16 vCPUs (AMD EPYC).", "Together these used 12 vCPU-minutes."]}}